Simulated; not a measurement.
{"formula": "ZrPtCuAl", "space_group": "F-43m", "property": "relaxed structure and formation energy", "method": {"name": "r²SCAN", "program": "dft", "known_error": "On alloys and other crystals with few anions or none in our tests, it missed measured formation enthalpies by 0.05 eV per atom and volumes by 1.5% on average. Its competing phases and elements may have used any of our builds. Put on one zero, their energies agreed within 0.13 meV per atom in nine of ten, but about one magnetic run in fifty ended in another state."}, "notes": ["A learned potential took the relaxation's first steps, and DFT finished it. No distortion of lower symmetry was looked for, except any that an order of spins or orbitals brings, so the crystal may be unstable against one.", "The values with spin–orbit coupling rest on a further run, with no atom moved. All the others leave it out.", "The hull is built from a list of measured and predicted phases of these elements, in the same method. Most of those were relaxed by a learned potential and then loosely by DFT, which in a few left the potential's cell as it was.", "In our tests the cohesive energies of 22 transition metals missed by 0.4 eV per atom on average, and a compound carries its elements' errors in proportion.", "The states at the Fermi level are averaged over about 0.1 eV.", "The formation energy is relative to ω-Zr (lower in r²SCAN than its usual form), fcc Pt, fcc Cu and fcc Al.", "Our list of phases has no other structure of this formula, so none was compared."], "structure": {"cell": {"a": 6.336}, "sites": [["Zr", "4a", 0, 0, 0], ["Pt", "4c", 0.25, 0.25, 0.25], ["Cu", "4d", 0.75, 0.75, 0.75], ["Al", "4b", 0.5, 0.5, 0.5]], "relaxed_in": "r²SCAN", "before_relaxation": {"source": "a calculated one from the Open Quantum Materials Database", "space_group": "F-43m", "cell": {"a": 6.372}, "sites": [["Zr", "4a", 0, 0, 0], ["Pt", "4c", 0.25, 0.25, 0.25], ["Cu", "4d", 0.75, 0.75, 0.75], ["Al", "4b", 0.5, 0.5, 0.5]]}}, "values": {"formation_energy_eV_per_atom": -0.801, "energy_above_hull_meV_per_atom": 53, "cohesive_energy_eV_per_atom": 5.52, "band_gap_eV": 0.0, "states_at_fermi_level_per_eV_per_atom": 0.33, "unenhanced_sommerfeld_coefficient_mJ_per_K2_per_mol_of_atoms": 0.77, "density_g_per_cm3": 9.84, "volume_Å3_per_atom": 15.9, "magnetic_order": "none", "formation_energy_with_spin_orbit_eV_per_atom": -0.796, "band_gap_with_spin_orbit_eV": 0.0, "states_at_fermi_level_with_spin_orbit_per_eV_per_atom": 0.32, "dimensions_of_bonding": 3, "is_polar": false, "nearest_neighbours_Å": {"Cu–Al": 2.74, "Pt–Al": 2.74, "Zr–Pt": 2.74}, "neighbours": {"Zr": "4 Pt at 2.74 Å, 4 Cu at 2.74 Å and 6 Al at 3.17 Å", "Pt": "4 Al at 2.74 Å, 4 Zr at 2.74 Å and 6 Cu at 3.17 Å", "Cu": "4 Al at 2.74 Å, 4 Zr at 2.74 Å and 6 Pt at 3.17 Å", "Al": "4 Pt at 2.74 Å, 4 Cu at 2.74 Å and 6 Zr at 3.17 Å"}, "lowest_mixture_of_other_formulas": [{"formula": "ZrPtAl", "space_group": "P-62c", "share_of_atoms": 0.75, "formation_energy_eV_per_atom": -1.139, "structure_is_from": "the Materials Project"}, {"formula": "Cu", "share_of_atoms": 0.25}], "energy_above_that_mixture_meV_per_atom": 53}, "notes_on_the_results": {"notes": ["No lower state came from starting with parallel spins."]}, "run_times": {"relaxation_and_ground_state": ["The learned potential PET-MAD, first guess at the structure, which DFT may not use (4 atoms): 13 s on 4 vCPUs (AMD EPYC).", "r²SCAN single point, 4 runs (4 atoms): from 5 s (5×5×5 k-mesh, spin-polarised) to 7 s (8×8×8 k-mesh, spin-polarised, light settings) on 4 vCPUs (AMD EPYC), summing to 23 s.", "r²SCAN relaxation, 2 runs (4 atoms, 4 steps): 7 s (9×9×9 k-mesh) and 16 s (15×15×15 k-mesh) on 4 vCPUs (AMD EPYC).", "r²SCAN single point with band energies (4 atoms, 9×9×9 k-mesh, bands at 132 k-points): 10 s on 4 vCPUs (AMD EPYC).", "r²SCAN single point with density of states (4 atoms, 13×13×13 k-mesh): 14 s on 4 vCPUs (AMD EPYC).", "r²SCAN+SOC single point with density of states (4 atoms, 13×13×13 k-mesh): 12 s on 16 vCPUs (AMD EPYC).", "Together these used 8.7 vCPU-minutes."]}}